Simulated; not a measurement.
{"formula": "Sr3Ga3TaSi2O14", "space_group": "P321", "property": "surface energy and band edges", "of": {"face": "(1 0 -1 0)", "termination": "O, with Sr at 0.70 Å beneath it as cut"}, "method": {"name": "r²SCAN on a slab, with HSE06 for the band edges that are marked so", "program": "dft", "known_error": "In our tests on ten faces, ionisation energies were on average 0.4 eV off in HSE06 and 0.8 in r²SCAN, and up to 1.1 and 1.7 too low (MgO), and seven faces' affinities 0.3 and 0.4 eV off on average, and up to 0.9 and 1.2; the surface energy is untested."}, "notes": ["The band edges are the crystal's own, and leave out the face's states in the gap.", "The cut isn't flat, but goes round some atoms.", "The cut breaks 14.2 Sr–O (2.55 to 2.92 Å) and 4.7 Ga–O (1.86 Å) bonds per nm², for the two new faces together.", "The slab is bare and stoichiometric. A learned potential (PET-OMat) chose its cut and starting positions, from which r²SCAN relaxed it, with its middle held. A reconstruction may have been missed.", "The values leave out spin–orbit coupling.", "The remaining notes are on the crystal's structure and ground state.", "In a wide-gap oxide of Ti, V, Nb, Ta, Mo or W, the gap in r²SCAN is typically 0 to 15% below the measured edge of absorption, by our tests."], "caution": "Some of these results are doubtful; see the notes after them.", "values": {"surface_energy_J_per_m2": 1.04, "ionisation_energy_eV": 7.25, "electron_affinity_eV": 2.55, "ionisation_energy_hse06_eV": 8.06, "electron_affinity_hse06_eV": 2.24, "gap_at_face_eV": 3.57, "filled_surface_states_above_valence_top_eV": 1.13, "tensile_surface_stress_averaged_over_directions_N_per_m": -0.8, "outer_atoms_move_out_from_slab_middle_A": {"O": -0.14}}, "structure": {"cell": {"a": 8.306, "c": 5.079}, "sites": [["Sr", "3e", 0.4282, 0, 0], ["Ga", "3f", 0.7457, 0, 0.5], ["Ta", "1a", 0, 0, 0], ["Si", "2d", "1/3", "2/3", 0.5357], ["O", "2d", "1/3", "2/3", 0.2214], ["O", "6g", 0.0949, 0.2218, 0.2311], ["O", "6g", 0.167, 0.6927, 0.6692]], "relaxed_in": "r²SCAN", "starting_structure": "a measured one from the Crystallography Open Database", "slab": {"atoms": 69, "thickness_A": 21.6, "surface_cell": {"a": 5.08, "b": 8.31, "gamma": 90.0}}}, "ground_state": {"method": "r²SCAN", "program": "dft", "energy_above_hull_meV_per_atom": 0, "magnetic_order": "none"}, "notes_on_the_results": {"notes": ["Relaxing forms new Ga–O bonds of 1.98 Å in place of severed ones.", "The surface energy isn't converged with thickness: a thinner slab gives 1.13 J/m².", "The surface stress isn't converged with thickness: a thinner slab gives -1.3 N/m."]}, "run_times": {"this_property": ["The learned potential PET-OMat, first guess at the structure, which DFT may not use (23 atoms): 11 s on 4 vCPUs (AMD EPYC).", "The learned potential PET-OMat, screening and relaxations of candidate slabs, 4 runs (at most 128 atoms): from 1.7 min (1 face) to 14 min (12 faces) on 16 vCPUs, summing to 20 min.", "r²SCAN relaxation in a fixed cell (46 atoms, 8 k-points, cell with vacuum, 7 steps): 24 s on 16 vCPUs (AMD EPYC).", "r²SCAN single point, 3 runs: from 34 s (23 atoms, 48 k-points) to 3.9 min (23 atoms, 704 k-points) on 4 vCPUs (Intel Xeon 6975P-C), summing to 5.7 min.", "r²SCAN relaxation in a fixed cell, 7 runs (cell with vacuum): from 26 s (69 atoms, 4 k-points, 7 steps) to 10 min (115 atoms, 20 k-points, 6 steps) on 16 vCPUs, summing to 21 min.", "r²SCAN single point, 19 runs: from 22 s (69 atoms, 9 k-points, cell with vacuum) to 12 min (115 atoms, 42 k-points, cell with vacuum) on 16 vCPUs, summing to 86 min.", "r²SCAN single point, 4 runs: from 10 s (23 atoms, 48 k-points) to 48 s (23 atoms, 54 k-points) on 4 vCPUs, summing to 1.7 min.", "r²SCAN single point with band energies, 2 runs (cell with vacuum): 68 s (69 atoms, 12 k-points, bands at 22 k-points) and 13 min (115 atoms, 42 k-points, bands at 17 k-points) on 16 vCPUs (Intel Xeon).", "r²SCAN single point with band energies (23 atoms, 36 k-points, bands at 1 k-point): 25 s on 4 vCPUs (Intel Xeon).", "HSE06 single point with band energies (23 atoms, 36 k-points, bands at 4 k-points): 82 s on 16 vCPUs (Intel Xeon).", "HSE06 single point, 3 runs (cell with vacuum): from 2.0 min (46 atoms, 6 k-points) to 8.3 min (69 atoms, 8 k-points) on 16 vCPUs (Intel Xeon), summing to 17 min.", "Together these used 43 vCPU-hours.", "These runs were for 6 cuts of its faces together."]}}